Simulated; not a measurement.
{"formula": "Cs2NaBi", "space_group": "Cmcm", "property": "orbital make-up of the electronic states", "method": {"name": "r²SCAN+rVV10, with Löwdin's projections of the states", "program": "our DFT code", "known_error": "In our tests on 61 crystals, our DFT code and VASP agreed within 0.05 eV on a centre and 1 point on a share nine times in ten, but another choice of orbitals often changes a share by 10 to 60% of itself, and typically moves a centre by 0.1 eV, or by 0.3 for an early metal's d and 0.7 for a metal's p."}, "notes": ["Our DFT code projects the states on free atoms' orbitals, made orthogonal by Löwdin's method, and our own script averages over energy, so counts and shares are approximate.", "A shell's centre is the mean energy of the middle 80% of its filled states, over all its element's atoms, and its marks are the means around their 10% and 90% points. Its count includes its share of the bonds, so a formally empty shell has one too.", "Energies are from the valence-band top, and states are counted down to −17 eV. A shell may have gaps between its marks, so its centre is a mean and needn't be a level. Weight in a distant band can pull a mark far out, and the centre too.", "The shares of the highest filled and the lowest empty state are means over any states that are degenerate with them. Those within 0.3 eV can differ, since a flatter band nearby can outweigh that state.", "The empty d shell of Cs isn't projected on, so the other atoms' shares take in part of that weight.", "These states are calculated without spin–orbit coupling, which would split Bi 6p and Cs 5p, and could mix or swap the make-up of the band edges.", "The remaining notes are on the crystal's structure and ground state.", "The ground state's two gaps alone don't show whether spin–orbit coupling has inverted the bands.", "Without spin–orbit coupling, the gap in r²SCAN+rVV10 of a compound of Pb, Bi or Po can be far wider than the real one, as it is in PbTe and Bi₂Te₃.", "With spin–orbit coupling a gap in r²SCAN+rVV10 is usually too narrow, unless the bands are inverted, so it needn't be nearer the real one than the gap without."], "caution": "Some of these results are doubtful; see the notes after them.", "values": {"filled_shells": {"Cs 5p": {"electrons_per_atom": 6.0, "centre_eV": -9.68, "lower_mark_eV": -10.0, "upper_mark_eV": -9.3}, "Bi 6s": {"electrons_per_atom": 1.8, "centre_eV": -9.0, "lower_mark_eV": -10.0, "upper_mark_eV": -8.8}, "Bi 6p": {"electrons_per_atom": 4.6, "centre_eV": -0.38, "lower_mark_eV": -1.1, "upper_mark_eV": -0.1}}, "shares_within_0.3_eV_of_the_valence_band_top_percent": {"Bi 6p": 88, "the rest": 12}, "shares_within_0.3_eV_of_the_conduction_band_bottom_percent": {"Bi 6p": 23, "Bi 6s": 12, "the rest": 65}, "shares_of_the_highest_filled_state_percent": {"Bi 6p": 92, "the rest": 8}, "shares_of_the_lowest_empty_state_percent": {"Bi 6s": 15, "Bi 6p": 12, "the rest": 73}}, "structure": {"cell": {"a": 11.753, "b": 9.691, "c": 6.888}, "sites": [["Cs", "8g", 0.1682, 0.3694, 0.25], ["Na", "4a", 0, 0, 0], ["Bi", "4c", 0, 0.7377, 0.25]], "relaxed_in": "r²SCAN+rVV10", "starting_structure": "a calculated one from the Alexandria database"}, "ground_state": {"method": "r²SCAN+rVV10", "program": "our DFT code", "energy_above_hull_meV_per_atom": 14, "magnetic_order": "none"}, "notes_on_the_results": {"notes": ["The highest energy at which Cs 5p holds most of the states is −9.25 eV, and the next band begins 0.10 eV above that.", "The rest of the states lies in shells that aren't named, such as most elements' outer s, or in no orbital, as between the atoms. At the conduction-band bottom it is so large that the named shells are a poor description. Most metals' empty p shells aren't projected on, so their neighbours' counts and shares take in part of that weight.", "The remaining notes are on the crystal's structure and ground state.", "The crystal lies 14 meV per atom above another structure of this formula, one from OQMD in space group P6_3/mmc."]}, "run_times": {"this_property": ["Our DFT code, r²SCAN+rVV10 single point with density of states (8 atoms, 80 k-points, 8×8×8 k-mesh for the density of states): 13 s on 16 vCPUs (AMD EPYC)."]}}